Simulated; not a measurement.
{"formula": "SrPtBi", "space_group": "P-6m2", "property": "electric field gradients and quadrupole couplings", "method": {"name": "r²SCAN+rVV10", "program": "dft", "known_error": "In our tests on 74 crystals, 83 quadrupole couplings of various elements lay typically 10% from the measured ones, and within 25% four times in five, though small ones can be far off."}, "notes": ["Spin–orbit coupling is left out, which can move the gradients at and beside Pt and Bi. In our tests it moved some heavy elements' by next to nothing, and Bi's in Bi₂Se₃ by over half."], "caution": "Some of these results are doubtful; see the notes after them.", "values": {"sites": null}, "structure": {"cell": {"a": 4.695, "c": 4.325}, "sites": [["Sr", "1a", 0, 0, 0], ["Pt", "1d", "1/3", "2/3", 0.5], ["Bi", "1f", "2/3", "1/3", 0.5]], "relaxed_in": "r²SCAN+rVV10", "starting_structure": "a calculated one, made by putting other elements into a structure from the Materials Project or the Crystallography Open Database and relaxing it with the learned potential PET-OMat"}, "ground_state": {"method": "r²SCAN+rVV10", "program": "dft", "energy_above_hull_meV_per_atom": 42, "magnetic_order": "none"}, "notes_on_the_results": {"notes": ["The gradients are for atoms at rest. Vzz is the tensor's principal value of largest size, in 10²¹ V/m², and η its asymmetry. C_Q is the size of eQVzz/h, for ²⁰⁹Bi, which has spin 9/2 and Q = −422 mb (arXiv:2503.19488). None is given as a value, since a gradient at Bi didn't settle.", "The gradient at Bi didn't settle, since its Vzz of about +0.09 changes by 0.68 on a coarser mesh of k-points.", "Vzz at other sites: Sr −0.79, Pt +27.8.", "At another element's site that isn't called unsure, a coarser mesh of k-points may change the gradient by up to a quarter, or by 0.04 × 10²¹ V/m² where it is small.", "The remaining notes are on the crystal's structure and ground state.", "The crystal lies 42 meV per atom above another structure of this formula, one from Alexandria in space group Pnma."]}, "run_times": {"this_property": ["r²SCAN+rVV10 single point with electric field gradients (3 atoms, 14,976 k-points, 800 eV cutoff): 37 s on 16 vCPUs (Intel Xeon).", "r²SCAN+rVV10 single point with electric field gradients (3 atoms, 5,700 k-points, 800 eV cutoff): 96 s on 4 vCPUs (Intel Xeon).", "Together these used 16 vCPU-minutes."]}}